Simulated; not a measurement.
{"property": "how strain changes a hop's barrier", "host": "α-Al2O3", "formula": "Al2O3", "defect": "an interstitial Ta", "symbol": "Ta_i", "method": "Plane-wave PAW DFT, in a supercell of 190 sites with one k-point away from Γ, Gaussian smearing of 0.01 eV and no symmetry, at 0 K and without vibrations, dispersion or spin–orbit coupling. The starts are the lowest form and the highest saddle of the lowest path for long-range travel that a search with elastic bands had found in r²SCAN, without strain and with an older build. r²SCAN relaxed the atoms to 0.005 eV/Å without strain, and to 0.01 at each strain of the series. The saddle, to twice those forces, came from a minimum-mode search that tested its curvature and order once but not its ends, and was mostly followed by relaxations across that mode and our own Newton steps along it. HSE06 and PBEsol each moved the atoms again, without strain. Each method has its own lattice and elastic constants, and its cutoff's middle is 570 eV in r²SCAN, 510 eV in HSE06 and 510 eV in PBEsol. Each relaxed cell was searched for lower electronic states, with an open shell's net spin held. A strained one starts from the unstrained structure and magnetic order, so another form may come lower under strain. Dipoles come from the stress less the perfect supercell's, averaged over the defect's own symmetry. Charged formation energies have Kumagai and Oba's correction, with r²SCAN's static permittivity and its slope in the strain. Their dipoles take the band edge's own slope, in place of the program's estimated offset. A barrier is a plain difference of energies.", "known_error": "This kind missed its check against measurements. The main methods missed five measured migration volumes, all small, by 93% of their mean size on average. Only one was in a host with a gap, germanium, where r²SCAN has the right sign but over twice the size. No saddle's anisotropy was checked. A migration volume can depend on the supercell's size, mostly in oxides and Ge. In r²SCAN a larger supercell changed 13 of 77 migration volumes by over 10% and 0.5 Å³, with a median of 19% among those. Ten of them were among the 32 in oxides, and two among the five in Ge.", "definitions": "Strain and stress are positive in tension. The conventional cell's a lies along x and its b in the plane of x and y, and tensors are listed as xx, yy, zz, yz, xz and xy. The elastic dipole is minus the formation energy's slope in the strain, with the atoms' chemical potentials fixed. The relaxation volume is that energy's slope in the pressure, where 1 Å³ is 6.24 meV/GPa. It's the crystal's change of volume at a fixed number of sites. An atom's listed neighbours are only its nearest, and may leave out bonds that are over about a tenth longer. A charged defect's values depend on where its electrons go, and have the Fermi level tied to the valence band's top unless they name the conduction band. Where a strain splits either edge, dipoles and slopes take its mean. The barrier is the saddle's energy over the lowest form's, which needn't lie beside it, and leaves out the defect's formation. The migration dipole is the saddle's less the mean over the lowest form's orientations, and a positive migration volume means that pressure raises the barrier. Under biaxial strain the crystal is a film on the named plane with a free face, and under uniaxial stress a bar along the named direction with free sides, both by linear elasticity. Slopes are for the printed orientation under each equivalent plane or direction. The series takes at each sign the one that lowers the energy most, as if the defect could turn, and does so for the form and the saddle separately, so it gives the easiest copy of this hop, which needn't be enough for long-range travel. The barrier's slopes hold only while a strain splits the lowest form's orientations by less than kT.", "notes": ["Another saddle on the path lay within 0.15 eV of this one, and could become the highest under strain.", "Another form lay within 0.15 eV of the lowest, and could fall below it under strain.", "This charge needn't be the stable one at a given Fermi level.", "Without strain, one such path runs only along one line, or any equivalent one, and the search found none as low that spreads further.", "All the methods share a supercell and k-point that needn't have the host's symmetry. Where an unpaired electron has nearly equal orbitals to choose from, that can pick one or turn the dipole."], "host_crystal": {"space_group": "R-3c", "a_b_c_Å": {"r²SCAN": [4.759, 4.759, 12.996], "HSE06": [4.753, 4.753, 12.98], "PBEsol": [4.774, 4.774, 13.014]}, "volume_per_atom_Å3": {"r²SCAN": 8.5, "HSE06": 8.46, "PBEsol": 8.56}, "bulk_modulus_GPa": {"r²SCAN": 255, "HSE06": 258, "PBEsol": 242}, "elastic_constants_in_r²SCAN_GPa": {"C11": 499, "C12": 162, "C13": 119, "C14": 22, "C24": -22, "C33": 503, "C44": 150, "C56": 22, "C66": 168}, "band_gap_eV": {"r²SCAN": 7.15, "HSE06": 8.17, "PBEsol": 6.04}, "gap_under_pressure_meV_per_GPa": {"r²SCAN": 49.6, "HSE06": 51.3, "PBEsol": 49.4}}, "lowest_form": {"charge": 2, "net_spin_μB": 1, "structure_in_r²SCAN": {"point_group_within_0.04_Å": "-1", "in_words": "One Ta lies between the sites, with 6 O at 2.08 to 2.11 Å, 2 Al at 2.33 Å and 6 Al at 2.89 to 2.91 Å. The host's other largest moves are Al by 0.40 Å and Al by 0.40 Å. The largest moments, in μB, are 0.67 on Ta.", "nearest_atoms_Å": ["Ta 0.00 0.00 0.00", "O -0.85 -1.58 1.05", "O 0.85 1.58 -1.06", "O -0.98 1.50 1.05", "O 0.98 -1.50 -1.06", "O 1.82 0.09 1.06", "O -1.82 -0.09 -1.07", "Al 0.02 0.00 2.33", "Al -0.02 0.00 -2.33", "Al -2.48 1.47 -0.25", "Al 0.04 2.88 0.24", "Al -0.04 -2.88 -0.24", "Al 2.48 -1.47 0.25", "Al -2.53 -1.41 0.23", "Al 2.53 1.41 -0.23"]}, "Bader_charges_and_volumes_in_r²SCAN": "Ta +1.25 e and 12.0 Å³; the perfect host's Al +2.60 e and 3.1 Å³; the perfect host's O -1.73 e and 12.1 Å³", "elastic_dipole_eV": {"r²SCAN": [32.8, 30.5, 50.0, 0.2, 0.7, 0.9], "HSE06": [32.5, 29.9, 49.6, 0.1, 0.7, 0.7], "PBEsol": [30.9, 28.0, 48.6, 0.1, 0.6, 0.7]}, "relaxation_volume_Å3": {"r²SCAN": 23.9, "HSE06": 23.5, "PBEsol": 24.1}, "relaxation_volume_with_the_Fermi_level_at_the_conduction_band_Å3": {"r²SCAN": 39.8, "HSE06": 39.9, "PBEsol": 39.9}}, "saddle": {"charge": 2, "net_spin_μB": 1, "structure_in_r²SCAN": {"point_group_within_0.04_Å": "1", "in_words": "One Ta lies between the sites, with 3 O at 1.94 to 1.99 Å and 1 Al at 2.78 Å. One Al lies between the sites, with 6 O at 1.83 to 1.91 Å and 2 Al at 2.31 to 2.36 Å. A site of Al, which in the perfect crystal has 6 neighbours at a mean 1.91 Å, is empty, with 6 O at 2.04 to 2.20 Å from its middle. The host's other largest moves are Al by 0.42 Å, Al by 0.41 Å, O by 0.34 Å and O by 0.32 Å. The largest moments, in μB, are 0.69 on Ta.", "nearest_atoms_Å": ["Ta 0.83 -0.48 0.71", "Al -1.60 0.93 -0.49", "O -0.22 1.21 0.68", "O -0.92 -0.34 -1.63", "O -0.89 2.29 -1.53", "O -2.31 -0.39 0.59", "O -3.15 0.90 -1.52", "O -2.46 2.25 0.58", "O -0.30 -2.05 0.66", "O 2.76 -0.53 0.62", "O 1.52 -1.76 -1.60", "O 1.51 0.91 -1.64", "Al -1.62 0.91 -2.80", "Al -1.71 0.98 1.86", "Al 0.76 -0.49 3.49"]}, "Bader_charges_and_volumes_in_r²SCAN": "Ta +1.45 e and 13.9 Å³; Al +2.58 e and 2.8 Å³", "elastic_dipole_eV": {"r²SCAN": [35.3, 31.4, 54.4, -3.0, -0.4, -0.5], "HSE06": [36.5, 32.0, 52.8, -4.1, -1.0, -1.8], "PBEsol": [34.7, 30.6, 51.6, -3.8, -1.9, -2.0]}, "relaxation_volume_Å3": {"r²SCAN": 25.6, "HSE06": 25.4, "PBEsol": 26.1}, "relaxation_volume_with_the_Fermi_level_at_the_conduction_band_Å3": {"r²SCAN": 41.5, "HSE06": 41.8, "PBEsol": 42.0}}, "hop": {"largest_moves_between_its_ends": "Ta by (0.0, 0.1, -1.7) Å", "barrier_eV": {"r²SCAN": 2.74, "HSE06": 2.84, "PBEsol": 2.82}, "migration_dipole_eV": {"r²SCAN": [3.6, -0.2, 4.4, -3.0, -0.4, -0.5], "HSE06": [5.3, 0.8, 3.2, -4.1, -1.0, -1.8], "PBEsol": [5.2, 1.2, 3.0, -3.8, -1.9, -2.0]}, "migration_volume_Å3": {"r²SCAN": 1.7, "HSE06": 1.9, "PBEsol": 2.1}, "slopes_of_the_barrier": {"meV_per_%_of_biaxial_strain": {"(0 0 1)": {"r²SCAN": -13, "HSE06": -46, "PBEsol": -49}}, "meV_per_%_of_strain_under_uniaxial_stress": {"[1 0 0]": {"r²SCAN": -35, "HSE06": -53, "PBEsol": -50}, "[0 1 0]": {"r²SCAN": 6, "HSE06": -16, "PBEsol": -20}, "[1 1 0]": {"r²SCAN": 15, "HSE06": 21, "PBEsol": 18}}}, "classical_rates_with_an_assumed_prefactor_of_1e13_per_s": {"at_400_°C": {"log10_of_hops_per_s": {"r²SCAN": -7.5, "HSE06": -8.2, "PBEsol": -8.1}, "factor_at_1_GPa_of_pressure": {"r²SCAN": 0.83, "HSE06": 0.81, "PBEsol": 0.8}, "range_of_the_methods_in_decades": 0.7}, "at_1000_°C": {"log10_of_hops_per_s": {"r²SCAN": 2.1, "HSE06": 1.8, "PBEsol": 1.8}, "factor_at_1_GPa_of_pressure": {"r²SCAN": 0.91, "HSE06": 0.9, "PBEsol": 0.89}, "range_of_the_methods_in_decades": 0.4}}}, "agreement_of_the_methods": "Each of the defect's volumes and slopes has 3 methods. Of the 9 that aren't close to zero, they differ on the sign of 1 (the uniaxial slope for the barrier on [0 1 0]), and their range is a median 19% of the largest size.", "series_in_r²SCAN": {"hydrostatic_pressure": {"volume_change_%": [-1.5, 0.0, 1.5], "pressure_GPa": [3.96, 0.0, -3.71], "lowest_form": {"mean_distance_from_Ta_to_its_6_nearest_O_Å": [2.088, 2.095, 2.101]}, "saddle": {"mean_distance_from_Ta_to_its_3_nearest_O_Å": [1.953, 1.955, 1.957]}, "barrier_eV": [2.784, 2.745, 2.704]}, "biaxial_strain_on_(0 0 1)": {"strain_%": [-2.0, -1.0, 0.0, 1.0, 2.0], "stress_GPa": [-12.97, -6.27, 0.0, 5.85, 11.31], "volume_change_per_unit_strain": 1.53, "lowest_form": {"mean_distance_from_Ta_to_its_6_nearest_O_Å": [2.08, 2.087, 2.095, 2.102, 2.11]}, "saddle": {"mean_distance_from_Ta_to_its_3_nearest_O_Å": [1.951, 1.954, 1.955, 1.958, 1.964]}, "barrier_eV": [2.741, 2.748, 2.745, 2.721, 2.679]}, "uniaxial_stress_along_[1 0 0]_unless_another_is_named": {"strain_%": [-1.0, 0.0, 1.0], "stress_GPa": [-4.31, 0.0, 4.23], "volume_change_per_unit_strain": 0.54, "lowest_form": {"direction": ["[0 1 0]", null, "[1 0 0]"], "mean_distance_from_Ta_to_its_6_nearest_O_Å": [2.091, 2.095, 2.097]}, "saddle": {"direction": ["[1 1 0]", null, "[1 0 0]"], "mean_distance_from_Ta_to_its_3_nearest_O_Å": [1.961, 1.955, 1.959]}, "barrier_eV": [2.746, 2.745, 2.727]}}, "run_times": ["r²SCAN relaxation and search for lower states of the perfect supercell, in the DFT code (190 atoms): 118 s on 8 vCPUs (AMD EPYC).", "r²SCAN relaxation and search for lower states, in the DFT code (191 atoms): 549 s on 8 vCPUs (AMD EPYC).", "r²SCAN relaxations and searches for lower states under strain of the perfect supercell, in the DFT code, 5 runs (190 atoms): 191 to 291 s each on 8 vCPUs (AMD EPYC).", "r²SCAN relaxations and searches for lower states under strain, in the DFT code (191 atoms): 2,669 s on 8 vCPUs (AMD EPYC).", "r²SCAN saddle search and search for lower states, in the DFT code (191 atoms): 2,313 s on 8 vCPUs (AMD EPYC).", "r²SCAN saddle searches and searches for lower states under strain, in the DFT code (191 atoms): 7,818 s on 8 vCPUs (AMD EPYC).", "HSE06 relaxation and search for lower states of the perfect supercell, in the DFT code (190 atoms): 35 s on one H200.", "HSE06 relaxation and search for lower states, in the DFT code (191 atoms): 81 s on one H100.", "HSE06 saddle search and search for lower states, in the DFT code (191 atoms): 89 s on one H100.", "PBEsol relaxation and search for lower states of the perfect supercell, in the DFT code (190 atoms): 55 s on 8 vCPUs (AMD EPYC).", "PBEsol relaxation and search for lower states, in the DFT code (191 atoms): 270 s on 8 vCPUs (AMD EPYC).", "PBEsol saddle search and search for lower states, in the DFT code (191 atoms): 513 s on 8 vCPUs (Intel Xeon)."]}